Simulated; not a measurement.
{"formula": "Hf6C5", "space_group": "C2/m", "property": "plasma frequency and Fermi velocity", "method": {"name": "r²SCAN", "program": "The DFT code and BoltzTraP2 26.3.1", "known_error": "In our tests on 28 metals, its plasma frequencies missed the measured ones by 13% in the median and were mostly too high, most of all in the magnets Fe and FeSn, at 1.7 and 2.6 times the measured."}, "notes": ["BoltzTraP2 interpolated the bands from 433 irreducible k-points. The sums over the Fermi surface are at 300 K, without spin–orbit coupling. The plasma frequency is Drude's, unscreened. All electrons are taken to have one mean free path λ, which isn't calculated. Correlations that make electrons heavier are left out."], "values": {"plasma_frequency_eV": 3.74, "rms_fermi_velocity_1e5_m_per_s": 5.88, "resistivity_times_mean_free_path_1e-16_ohm_m2": 21.5, "lowest_plasma_frequency_eV": 3.15, "highest_plasma_frequency_eV": 4.18, "resistivity_times_mean_free_path_along_best_axis_1e-16_ohm_m2": 17.5, "resistivity_times_mean_free_path_along_worst_axis_1e-16_ohm_m2": 29.4}, "structure": {"cell": {"a": 5.69, "b": 9.835, "c": 5.692, "beta": 109.53}, "sites": [["Hf", "4i", 0.2396, 0, 0.7618], ["Hf", "8j", 0.2408, 0.1738, 0.2462], ["C", "2a", 0, 0, 0], ["C", "4g", 0, 0.3321, 0], ["C", "4h", 0, 0.1668, 0.5]], "relaxed_in": "r²SCAN", "starting_structure": "a calculated one, made by putting other elements into a structure from the Materials Project or the Crystallography Open Database and relaxing it with the learned potential PET-OMat"}, "ground_state": {"method": "r²SCAN", "program": "dft", "energy_above_hull_meV_per_atom": 0, "magnetic_order": "none"}, "notes_on_the_results": {"notes": ["The plasma frequency is 4.18 eV along b, 3.82 at 20° from a and 3.15 at 20° from the normal to the ab plane, with a root mean square of 3.74.", "The resistivity times λ is 17.5 × 10⁻¹⁶ Ω m² along b, 20.7 at 17° from a and 29.4 at 17° from the normal to the ab plane, with a harmonic mean of 21.5."]}, "run_times": {"this_property": ["r²SCAN single point with band energies, 3 runs (11 atoms, 288 k-points): from 12 s (bands at 150 k-points) to 17 s (bands at 320 k-points) on 16 vCPUs (AMD EPYC), summing to 46 s.", "BoltzTraP2, band interpolation and Boltzmann transport, 2 runs (11 atoms, 3 bands): 4 s (150 irreducible k-points) and 4 s (433 irreducible k-points) on 4 vCPUs (AMD EPYC).", "Together these used 13 vCPU-minutes."]}}